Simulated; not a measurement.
{"formula": "C10H8N2O4Zn", "space_group": "P-1", "property": "spin–orbit splittings at the band edges", "method": {"name": "r²SCAN with spin–orbit coupling", "program": "dft", "known_error": "In our tests on 11 semiconductors with no atom heavier than tellurium, r²SCAN's split-off energies were typically 5% under the measured ones (in Carrier and Wei, arXiv:cond-mat/0403409), while its gaps are usually too narrow, and its spin splittings have had only one test against measurement (Sakano et al., arXiv:1205.3005)."}, "notes": ["The bands, and so the gap, were made self-consistent with spin–orbit coupling, with no atom moved.", "The crystal has an inversion, which with time reversal keeps every level twofold, so no band's spins are split.", "The remaining notes are on the crystal's structure and ground state.", "The gap in r²SCAN+rVV10 is typically 20 to 30% too narrow, by our tests."], "structure": {"cell": {"a": 6.223, "b": 8.763, "c": 9.093, "alpha": 84.22, "beta": 78.48, "gamma": 82.01}, "sites": [["N", "2i", 0.0161, 0.4024, 0.269], ["N", "2i", 0.4757, 0.7549, 0.1152], ["H", "2i", 0.0217, 0.1881, 0.6536], ["H", "2i", 0.1012, 0.0688, 0.1347], ["H", "2i", 0.2178, 0.2799, 0.8262], ["H", "2i", 0.2884, 0.8232, 0.4765], ["H", "2i", 0.2658, 0.0139, 0.7284], ["H", "2i", 0.3333, 0.3398, 0.5286], ["H", "2i", 0.3136, 0.476, 0.2744], ["H", "2i", 0.3913, 0.16, 0.2502], ["Zn", "2i", 0.2459, 0.5782, 0.9602], ["C", "2i", 0.0206, 0.2492, 0.5442], ["C", "2i", 0.1635, 0.6773, 0.6684], ["C", "2i", 0.1537, 0.7572, 0.5268], ["C", "2i", 0.1931, 0.334, 0.4766], ["C", "2i", 0.1863, 0.4102, 0.3378], ["C", "2i", 0.2503, 0.9948, 0.1521], ["C", "2i", 0.2781, 0.8457, 0.1001], ["C", "2i", 0.3657, 0.1982, 0.8244], ["C", "2i", 0.3951, 0.0534, 0.773], ["C", "2i", 0.4107, 0.0442, 0.2139], ["O", "2i", 0.0098, 0.4771, 0.1336], ["O", "2i", 0.1403, 0.7897, 0.0422], ["O", "2i", 0.3172, 0.6721, 0.7419], ["O", "2i", 0.4934, 0.3849, 0.9394]], "relaxed_in": "r²SCAN+rVV10", "starting_structure": "a measured one from the Crystallography Open Database"}, "values": {"r²SCAN_gap_without_the_coupling_eV": 3.06, "r²SCAN_gap_with_the_coupling_eV": 3.06, "valence_top_at": "Γ", "conduction_bottom_at": "Γ", "valence_spin_splitting_meV": 0, "valence_spin_splitting_coefficient_α_eV_Å": 0, "conduction_spin_splitting_meV": 0, "conduction_spin_splitting_coefficient_α_eV_Å": 0}, "ground_state": {"method": "r²SCAN+rVV10", "program": "dft", "energy_above_hull_meV_per_atom": 327, "magnetic_order": "none"}, "notes_on_the_results": {"notes": ["Without the coupling, neither edge is a threefold level that lies clear of the other bands, so no split-off energy is given.", "The remaining notes are on the crystal's structure and ground state.", "Its volume ends 8% smaller than in the measured structure from which it began. The calculation leaves out thermal and zero-point expansion."]}, "run_times": {"this_property": ["r²SCAN single point, 2 runs (50 atoms): 9 s (24 k-points) and 20 s (90 k-points) on 16 vCPUs (AMD EPYC).", "r²SCAN single point with band energies, 2 runs (50 atoms, 24 k-points): 14 s (bands at 8 k-points) and 22 s (bands at 84 k-points) on 16 vCPUs (AMD EPYC).", "r²SCAN+SOC single point with band energies (50 atoms, 24 k-points, with a search for the band edges over many further k-points): 34 s on 16 vCPUs (AMD EPYC).", "Together these used 26 vCPU-minutes."]}}